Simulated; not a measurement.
{"subject": "A step of wet etching: the Ge–Ge bond of GeH₃–GeH₃, attacked in water by H₂O₂ with F⁻, as an oxidant, with 3 further water molecules", "context": "The cluster is a free molecule that stands for one site of germanium, with no lattice to hold it. The etchant is met in buffered HF with H₂O₂. Clusters and etchants are crossed systematically, so this needn't be a workable etch, and one step's rate isn't a film's etch rate.", "cluster_smiles": "[GeH3:1][GeH3:2]", "etchant_smiles": "[OH:3][OH:4].[F-]", "numbered_atoms": "1 is the centre, 2 leaves it, and 3 or an atom like it attacks, and parts from 4. Protons on N, O, S and halogens are free to move, so the names are of the starting forms.", "total_charge": -1, "method": {"search": "A learned potential (OrbMol-v2), with a correction for the solvent that we fitted to DFT, searched at random for the complexes, intermediates and saddles, with protons passing directly or by way of the other molecules. It kept only paths on which the named etchant breaks the named bond, though a water may bind the centre too, and which leave the cluster's other bonds whole. So an attack by another of the molecules, on another bond or on a capping group may be faster. Most of that search ran on a quicker network that we taught to copy the potential, which then refined the lowest. A further search sought only a 1,2-shift, in which the oxidant's O binds one end of the bond, and the other end moves on to it as the oxidant splits. All structures are closed shells, so no path by way of radicals, or of the solid's own electrons and holes, was searched.", "structures_and_vibrations": "B3LYP-D4 in PySCF, in a C-PCM continuum of water with SMD's radii (but at least 2 Å for metals), then converged the lowest candidates, followed each saddle downhill to both its ends by relaxations in short steps, and gave the vibrations, by differences of its forces. Its basis is def2-SVP on H to F, and def2-TZVP on heavier atoms without the main groups' f functions, with diffuse functions on N, chalcogens and halogens. Every structure, vibration and energy here is from DFT or beyond. ", "energies": "Final energies are single points by PySCF, in the def2-TZVPD basis with density fitting, in SMD's continuum of water at 25 °C, with SMD18's radii for Br and I and at least 2 Å for each metal. Elements past Kr have def2's scalar-relativistic core potentials, and there is no other relativity, no spin–orbit coupling and no counterpoise correction. The second continuum is C-PCM, with 1.2 times the van der Waals radii (1.32 Å for H, and at least 2.4 Å for metals) and no surface tensions. The values in a vacuum are on the same structures. There most ions with two or more negative charges don't bind their last electrons, which only the basis holds in. CCSD(T) is a composite estimate of its basis limit in a vacuum, with ωB97M-V's solvation energy added: Hartree–Fock in quadruple zeta, MP2's correlation extrapolated from triple and quadruple zeta (both by PySCF), and Psi4's DLPNO-CCSD(T) less its local MP2 in triple zeta, with its normal cut-offs, but for a tight one on pairs and looser ones on triples. The bases are jun-cc-pV(n+d)Z for H, B to F and Al to Cl, cc-pwCVnZ for the d block, and aug-cc-pwCVnZ less its highest diffuse shell for the heavier p block, with core potentials from Cu on. The d block's outer cores and the heavier p block's d shells are correlated, and other cores are frozen. On 14 small reactions of ours, the local approximation was 0.014 eV (0.6% of their mean size) from canonical CCSD(T) on average, and at most 0.04 eV (3%), and bound every complex a little too weakly.", "charges_and_bond_orders": "Charges, Wiberg's bond orders (both in intrinsic atomic orbitals) and frontier levels are ωB97M-V's in SMD. Atoms are numbered by their lines in that point's own structure, and angles are in degrees.", "free_energies": "A free energy adds to each method's energy the zero-point and thermal terms of a rigid rotor and harmonic oscillator, with Grimme's free-rotor entropy for soft modes, at 1 mol/L. Each state is the lowest arrangement that was found for it, with no symmetry number or entropy of conformers, so values are for one bond. Changes of conformer and of hydrogen bonds, the moves of protons away from an intermediate's centre or within the reactants' and products' complexes, and a metal's uptake of water are all taken to be fast.", "barriers_and_rates": "The barrier is the largest rise in free energy along the path, from the separate reactants, their complex, or any intermediate that is reached before that rise's top. B3LYP-D4, with estimated thermal terms, judges which minima off the path are so reached. But where such a minimum seemed deep enough to raise the barrier, and its way in lay within about 30 kJ/mol of that top, ωB97M-V at 25 °C settles it for all methods. Every method's barrier is along the path that is lowest by ωB97M-V, which needn't be its own lowest. Rates are Eyring's, with no tunnelling or recrossing. The continuum is that of pure water at 25 °C at every temperature, which is a rough stand-in for a hot or concentrated bath, and its own entropy is counted in the energy. Bringing molecules together costs a gas's entropy here, so a barrier from the separate reactants probably grows too fast with temperature, by roughly 15 kJ/mol in 100 K, and these rates give no reliable activation energy."}, "known_errors": "These calculations missed their check against measurements, in every method. On 31 measured rates of molecules in water, ωB97M-V's barriers are 13 kJ/mol (17%) off on average, which is over a hundredfold in rate. It orders 49 of 53 clearly different pairs of molecules' rates rightly, but its differences are about as far off as the measured ones are large. Against 19 etch rates of Si, Ge and their compounds, each taken as one site's barrier, it's 27 kJ/mol (30%) off, and orders only 16 of 21 clear pairs rightly, so it doesn't predict selectivities. Its 22 activation energies are 30 kJ/mol (51%) too low on average. No molecule tested an oxidation, fluoride's attack on Si, or any bond of Si or Ge but Si–O, and nothing tested HfO₂, ZrO₂, a low-k film or any III–V compound but AlN. For bonds of Ge, ωB97M-V rightly makes SiGe slower than Si in TMAH, but with a barrier 40 kJ/mol (46%) too high. That of Ge in H₂O₂ is 57 (83%) too high, which wrongly makes it slower than Si there, though it really etches far faster. In our oxidations by peroxides, ωB97M-V is on average 14 kJ/mol (about 12% of the barrier) above CCSD(T) at 100 highest saddles whose O–O is over 1.7 Å, by up to 49, but on average level with it at 292 shorter ones. So a barrier with a long O–O is probably too high, and its choice between two mechanisms with unlike O–O lengths is unreliable. The products' complex is the lowest oxidised form that was found, which may lie further steps beyond the last saddle. In our own tests, three new searches in place of the one, with an earlier and less thorough way of following them up, moved 102 barriers by 4 kJ/mol (6%) on average, 13 of them by over 10, and by at most 26. Converging and vibrating the structures again in a triple-zeta basis on every atom moved 21 smaller cases' barriers by 1.2 kJ/mol (1.4%) on average, and by at most 4. The forces leave out the grid's response. Adding it, on a finer grid, moved 34 structures' free energies by 0.3 kJ/mol on average (0.4% of a typical barrier), and by at most 3.", "separate_reactants": {"about": "The zero of every level is the cluster alone at 1 mol/L, and the etchant together with its waters at 1 mol/L, each in the continuum. That leaves out the coming together of F⁻ and H₂O₂ from a dilute bath, whose free energy is −6 kJ/mol by ωB97M-V at 1 mol/L, from three waters round each. The etchant's waters are arranged as in a further search, for forms with fewer hydrogen bonds, whose softer vibrations lower the free energy. ", "cluster": {"centre": "Ge1", "centre's_charge": 0.27, "centre's_neighbours": [{"atoms": "Ge1–Ge2", "group": "GeH₃, which leaves", "length_ang": 2.433, "bond_order": 1.0, "charge": 0.27}, {"atoms": "Ge1–H3", "group": "H", "length_ang": 1.543, "bond_order": 0.97, "charge": -0.09, "angle_from_the_leaving_atom": 111}, {"atoms": "Ge1–H4", "group": "H", "length_ang": 1.543, "bond_order": 0.97, "charge": -0.09, "angle_from_the_leaving_atom": 111}, {"atoms": "Ge1–H5", "group": "H", "length_ang": 1.543, "bond_order": 0.97, "charge": -0.09, "angle_from_the_leaving_atom": 111}], "highest_filled_eV": -9.832, "lowest_empty_eV": 1.434}, "etchant_with_its_waters": {"molecules": "H₂O₂ + F⁻ + 3 H₂O", "highest_filled_eV": -10.671, "imaginary_modes_counted_as_real_per_cm": ["10i"]}}, "mechanism": "oxidation in one step", "lowest_path_found": [{"point": "the reactants' complex", "molecules": "Ge₂H₆ + H₂O₂ + F⁻ + 3 H₂O", "free_energy_at_25_C_kJ_per_mol": {"ωB97M-V": 38.2, "PBE0-D3(BJ)": 33.7, "r²SCAN-D4": 34.6, "LC-ωPBE-D3(BJ)": 38.6, "ωB97M-V in C-PCM": 46.6}, "energy_without_thermal_terms_by_ωB97M-V_kJ_per_mol": -29.4, "centre": "Ge1", "centre's_charge": 0.26, "centre's_neighbours": [{"atoms": "Ge1–Ge2", "group": "GeH₃, which leaves", "length_ang": 2.432, "bond_order": 1.0, "charge": 0.27}, {"atoms": "Ge1–H9", "group": "H", "length_ang": 1.543, "bond_order": 0.97, "charge": -0.09, "angle_from_the_leaving_atom": 111}, {"atoms": "Ge1–H10", "group": "H", "length_ang": 1.538, "bond_order": 0.97, "charge": -0.09, "angle_from_the_leaving_atom": 111}, {"atoms": "Ge1–H11", "group": "H", "length_ang": 1.543, "bond_order": 0.97, "charge": -0.09, "angle_from_the_leaving_atom": 110}], "imaginary_modes_counted_as_real_per_cm": ["23i"]}, {"point": "saddle 1", "what": "Between the two ends of its descents, Ge1–O3 forms, Ge2–O3 forms, Ge1–Ge2 breaks, O3–O4 breaks and H16 moves from F5 to O4.", "unstable_mode_per_cm": "533i", "that_mode_mostly_changes": ["O3–O4", "Ge2–O3", "Ge1–O3", "F5–H16"], "free_energy_at_25_C_kJ_per_mol": {"ωB97M-V": 181.4, "PBE0-D3(BJ)": 167.4, "r²SCAN-D4": 137.6, "LC-ωPBE-D3(BJ)": 208.1, "ωB97M-V in C-PCM": 169.0}, "energy_without_thermal_terms_by_ωB97M-V_kJ_per_mol": 111.3, "centre": "Ge1", "centre's_charge": 0.35, "centre's_neighbours": [{"atoms": "Ge1–Ge2", "group": "GeH₃(O), which leaves", "length_ang": 2.547, "bond_order": 0.77, "charge": 0.35}, {"atoms": "Ge1–O3", "group": "O(Ge)(O)", "length_ang": 2.306, "bond_order": 0.26, "charge": -0.55, "hydrogen_bonds_accepted": 1, "angle_from_the_leaving_atom": 56}, {"atoms": "Ge1–H9", "group": "H", "length_ang": 1.541, "bond_order": 0.96, "charge": -0.1, "angle_from_the_leaving_atom": 122}, {"atoms": "Ge1–H10", "group": "H", "length_ang": 1.569, "bond_order": 0.89, "charge": -0.15, "angle_from_the_leaving_atom": 97}, {"atoms": "Ge1–H11", "group": "H", "length_ang": 1.543, "bond_order": 0.96, "charge": -0.1, "angle_from_the_leaving_atom": 115}], "other_changing_bonds": [{"atoms": "Ge2–O3", "length_ang": 2.306, "bond_order": 0.26}, {"atoms": "O3–O4", "length_ang": 1.678, "bond_order": 0.72}, {"atoms": "O4–H16", "length_ang": 1.097, "bond_order": 0.54}, {"atoms": "F5–H16", "length_ang": 1.282, "bond_order": 0.29}]}, {"point": "the products' complex", "molecules": "Ge₂H₆O + F⁻ + 4 H₂O", "free_energy_at_25_C_kJ_per_mol": {"ωB97M-V": -309.2, "PBE0-D3(BJ)": -295.9, "r²SCAN-D4": -306.5, "LC-ωPBE-D3(BJ)": -304.4, "ωB97M-V in C-PCM": -302.2}, "energy_without_thermal_terms_by_ωB97M-V_kJ_per_mol": -383.3, "centre": "Ge1", "centre's_charge": 0.81, "centre's_neighbours": [{"atoms": "Ge1–Ge2", "group": "GeH₃(O), which leaves", "length_ang": 3.25, "bond_order": 0, "charge": 0.8}, {"atoms": "Ge1–O3", "group": "O(Ge)", "length_ang": 1.823, "bond_order": 0.72, "charge": -0.9, "hydrogen_bonds_accepted": 2}, {"atoms": "Ge1–H9", "group": "H", "length_ang": 1.533, "bond_order": 0.95, "charge": -0.09}, {"atoms": "Ge1–H10", "group": "H", "length_ang": 1.538, "bond_order": 0.94, "charge": -0.11}, {"atoms": "Ge1–H11", "group": "H", "length_ang": 1.538, "bond_order": 0.94, "charge": -0.11}], "imaginary_modes_counted_as_real_per_cm": ["13i"]}], "barrier": {"at_25_C_kJ_per_mol": {"ωB97M-V": 181.4, "PBE0-D3(BJ)": 167.4, "r²SCAN-D4": 137.6, "LC-ωPBE-D3(BJ)": 208.1, "ωB97M-V in C-PCM": 169.0}, "range_over_the_methods_kJ_per_mol": 70.5, "that_range_as_percent_of_ωB97M-V's_barrier": 39, "by_ωB97M-V_it_runs": "from the separate reactants to saddle 1", "its_parts_by_ωB97M-V_kJ_per_mol": {"energy_in_a_vacuum": 64.1, "the_continuum": 47.2, "zero_point_energy": 6.3, "thermal_enthalpy": -7.3, "minus_T_times_entropy": 71.1}, "the_same_rise_by_the_structures'_B3LYP-D4_kJ_per_mol": 164.6}, "rates": [{"celsius": 25, "barrier_by_ωB97M-V_kJ_per_mol": 181.4, "log10_of_the_rate_per_second_with_1_mol_per_L_of_etchant_with_its_parts_together": {"ωB97M-V": -19.0, "PBE0-D3(BJ)": -16.5, "r²SCAN-D4": -11.3, "LC-ωPBE-D3(BJ)": -23.7, "ωB97M-V in C-PCM": -16.8}}, {"celsius": 80, "barrier_by_ωB97M-V_kJ_per_mol": 193.9, "log10_of_the_rate_per_second_with_1_mol_per_L_of_etchant_with_its_parts_together": {"ωB97M-V": -15.8, "PBE0-D3(BJ)": -13.7, "r²SCAN-D4": -9.3, "LC-ωPBE-D3(BJ)": -19.8, "ωB97M-V in C-PCM": -14.0}}], "net_reaction": {"about": "That bond's reaction with the neutral reagent, between separate molecules in the continuum with no explicit water, each at 1 mol/L but for water, which is pure. The path's own products may differ from these, as by taking up water. Against eight measured equilibria, ωB97M-V's net reactions are 28 kJ/mol (109%) too favourable for the four in which HF replaces a borate's OH, and 6 (47%) off on average for the rest.", "smiles": "OO + [GeH3][GeH3] >> O + [GeH3][O][GeH3]", "free_energy_at_25_C_kJ_per_mol": {"ωB97M-V": -346.6, "PBE0-D3(BJ)": -330.4, "r²SCAN-D4": -339.3, "LC-ωPBE-D3(BJ)": -344.6, "CCSD(T)": -353.3, "ωB97M-V in C-PCM": -341.0}, "energy_without_thermal_terms_by_ωB97M-V_kJ_per_mol": -359.5}, "other_saddles_or_held_points": {"about": "These are the structures' own B3LYP-D4 energies, with no thermal terms, above the reactants' complex. None is on the paths above.", "list": [{"between": ["the reactants' complex", "the products' complex"], "is_a_saddle": true, "energy_kJ_per_mol": 177.4, "changing_bonds_ang": ["Ge–Ge 2.60", "Ge–O 2.31", "Ge–O 2.03", "O–O 1.73"]}]}, "starts_in_the_search": 13731, "series": ["Ge–GeH₃, with H or GeH₃ on the centre, in which what changes is the number of GeH₃ groups on the centre", "Ge–GeH₃, with H or OH on the centre, in which what changes is the number of OH groups on the centre", "Ge–GeH₃, with H or F on the centre, in which what changes is the number of F groups on the centre", "MH₃–M′H₃, in which what changes is the elements M and M′", "GeH₃–GeH₃ with each etchant"], "structures_ang": {"the separate cluster": ["Ge -0.333 -0.964 0.664", "Ge 0.333 0.964 -0.664", "H 0.904 -1.778 1.098", "H -1.261 -1.890 -0.148", "H -1.086 -0.516 1.933", "H -0.903 1.782 -1.091", "H 1.267 1.886 0.146", "H 1.079 0.516 -1.937"], "the reactants' complex": ["Ge 1.919 -0.956 0.207", "Ge 0.508 -2.857 0.766", "O -0.091 2.610 -1.680", "O -0.415 3.617 -0.695", "F -1.845 0.830 -1.236", "O 0.433 2.409 1.571", "O -1.529 0.561 1.309", "O -1.281 -1.344 -2.565", "H 2.273 -0.148 1.473", "H 1.214 -0.020 -0.790", "H 3.235 -1.447 -0.433", "H -0.714 -2.420 1.602", "H -0.012 -3.537 -0.518", "H 1.294 -3.902 1.584", "H -0.805 1.908 -1.531", "H -0.039 3.230 0.144", "H -0.236 1.675 1.542", "H 1.288 1.967 1.453", "H -1.261 -0.355 1.478", "H -1.675 0.615 0.319", "H -1.484 -0.525 -2.038", "H -0.779 -1.910 -1.961"], "saddle 1": ["Ge -1.117 -2.210 0.159", "Ge 1.295 -2.246 0.976", "O -0.032 -0.360 1.006", "O -0.216 1.209 1.570", "F -2.121 1.959 0.357", "O 0.844 0.594 -1.472", "O 1.855 2.368 0.303", "O -1.534 1.851 -2.172", "H -1.545 -1.380 -1.067", "H -1.180 -3.696 -0.341", "H -2.185 -2.124 1.269", "H 2.400 -1.433 0.273", "H 1.614 -3.734 0.598", "H 1.474 -2.183 2.507", "H 0.583 1.663 1.176", "H -1.090 1.555 1.005", "H 0.524 0.153 -0.647", "H 0.036 1.031 -1.828", "H 2.722 2.066 0.617", "H 1.644 1.793 -0.477", "H -2.147 1.232 -2.595", "H -1.823 1.894 -1.217"], "the products' complex": ["Ge -1.773 2.627 -0.403", "Ge 0.296 1.220 1.671", "O -0.770 1.225 0.189", "O -2.125 -1.251 0.050", "F -0.236 -2.530 -1.277", "O 0.612 -0.109 -1.849", "O 1.509 -2.915 0.575", "O 2.964 -0.713 -0.440", "H -2.524 2.061 -1.615", "H -2.712 3.037 0.743", "H -0.807 3.763 -0.782", "H 0.571 -0.264 1.938", "H -0.500 1.892 2.803", "H 1.569 2.007 1.323", "H -1.715 -0.363 0.124", "H -1.448 -1.777 -0.449", "H 0.285 -1.037 -1.700", "H 0.118 0.419 -1.184", "H 0.804 -2.791 -0.129", "H 1.096 -2.611 1.397", "H 2.577 -1.503 -0.001", "H 2.210 -0.389 -0.984"]}, "run_times": ["search by a learned potential (OrbMol-v2) plus a model of solvation, 3 runs (14 to 22 atoms): 145 to 1,251 s each on 16 vCPUs (AMD EPYC, Intel Xeon).", "convergence of saddles, with the descents to their ends, by B3LYP-D4 in C-PCM water, in PySCF, 4 runs (22 atoms): 778 to 1,322 s each on 8 vCPUs (AMD EPYC, Intel Xeon).", "relaxation of the lowest candidates by B3LYP-D4 in C-PCM water, in PySCF, 2 runs (22 atoms): 381 to 383 s each on 8 vCPUs (Intel Xeon).", "search by a learned potential (OrbMol-v2) plus a model of solvation, 2 runs (22 atoms): 252 to 366 s each on 32 vCPUs (Intel Xeon).", "vibrations by B3LYP-D4 in C-PCM water, in PySCF, 4 runs (22 atoms): 476 to 924 s each on 16 vCPUs (AMD EPYC, Intel Xeon).", "def2-TZVPD single points in PySCF, in four functionals in SMD water, and in ωB97M-V also in C-PCM and a vacuum, 10 runs (3 to 22 atoms): 18 to 812 s each on 4 vCPUs (AMD EPYC, Intel Xeon).", "search by a learned potential (OrbMol-v2) plus a model of solvation, 4 runs (3 to 9 atoms): 10 to 60 s each on 4 vCPUs (AMD EPYC).", "relaxation of the lowest candidates by B3LYP-D4 in C-PCM water, in PySCF, 5 runs (3 to 14 atoms): 17 to 152 s each on 4 vCPUs (AMD EPYC, Intel Xeon).", "vibrations by B3LYP-D4 in C-PCM water, in PySCF, 5 runs (3 to 14 atoms): 7 to 247 s each on 4 vCPUs (AMD EPYC)."]}